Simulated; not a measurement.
{"formula": "BeSe", "space_group": "P6_3/mmc", "property": "Bader charges", "method": {"name": "r²SCAN, with Bader's analysis of the density", "program": "our DFT code", "known_error": "In our tests on over 100 crystals, our DFT code's and VASP's mean charges of an element differed by 0.01 e in the median, and by about 0.3 e at most, in perchlorates, where our DFT code's match a calculation with all the electrons."}, "notes": ["A Bader charge is not an oxidation state: in a salt it's usually smaller, and in an alloy it also counts how the atoms share the space.", "Our own script averages the atoms' charges, and gives any maximum of the density on a bond between two like atoms of a non-metal or metalloid to those atoms."], "structure": {"cell": {"a": 3.514, "c": 5.549}, "sites": [["Be", "2a", 0, 0, 0], ["Se", "2c", "1/3", "2/3", 0.25]], "relaxed_in": "r²SCAN", "starting_structure": "a calculated one from the Open Quantum Materials Database"}, "values": {"mean_charges_e": {"Be": 1.63, "Se": -1.63}, "mean_basin_volumes_Å3": {"Be": 2.5, "Se": 27.2}}, "ground_state": {"method": "r²SCAN", "program": "our DFT code", "energy_above_hull_meV_per_atom": 565, "magnetic_order": "none"}, "notes_on_the_results": {"notes": ["The remaining notes are on the crystal's structure and ground state.", "The crystal lies 565 meV per atom above another structure of this formula, one from the Materials Project in space group F-43m.", "At its size, the gap in r²SCAN is typically 20 to 40% too narrow, by our tests, and can be under half the real one."]}, "run_times": {"this_property": ["Our DFT code, r²SCAN single point with Bader charges (4 atoms, 847 k-points): 6 s on 4 vCPUs (AMD EPYC)."]}}